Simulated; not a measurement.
{"series": "Decomposition of MoO2(L)2 in the gas", "what_changes": "the ligand L", "about": "These values are gathered from the members' own records, and the series may have further members that aren't given here. A pair of members is compared in the methods that have both. The methods disagree on it if two put it in opposite orders, each by more than any stated margin, and it's otherwise too close to tell if one is within that margin. Signs are counted likewise. A percentage is null where the mean size is within the margin. Agreement between methods doesn't show that they're right.", "quantities": [{"quantity": "log10 of the forward rate per second of the first step of decomposition, or of a ceiling on it, at 300 °C", "methods_and_checks": ["Single points in Gaussian bases in the DFT code, on PBE0-D3(BJ) structures, for the single steps that a search with the learned potential OrbMol-v2 found likeliest. Saddles have transition-state theory's rates, and bonds that break without one a ceiling, from rejoining at every collision. The rates are for 10 Pa of the vapour in 100 Pa of N2, and are forward ones alone, so less is lost where the products rejoin. Surfaces, chains and routes of several steps aren't counted, and can be far faster. Against 5 measured rates of silanes' and aluminium alkyls' eliminations at high pressure, the rates were off by a mean factor of 18.1 in ωB97M-V, 19.8 in PBE0-D3(BJ) and 86.0 in r²SCAN-D4. As free-energy barriers, in ωB97M-V, 8 differences between them of over 0.2 eV (0.68 on average) were 29% off, and 100% had the right sign. So ωB97M-V missed our pass mark (tenfold, with differences under 50% off and 85% right in sign). No transition metal's rate was checked, nor the slowing at low pressure."], "members": [{"member": "MoO2(acac)2", "note": "In ωB97M-V at 300 °C the fastest is MoO2(acac)2 → MoO2(CH3C(O)CHC(CH2)O) + Hacac, which has the rate of its saddle. It's for single molecules, with no oligomer counted. Its own record has doubts.", "ωB97M-V": -4.1, "PBE0-D3(BJ)": -2.9, "r²SCAN-D4": -2.7, "ωB97M(2)": -4.5, "CCSD(T)": -4.4}, {"member": "MoO2Br2", "note": "In ωB97M-V at 300 °C the fastest is MoO2Br2 → MoO2Br + Br, which has only a ceiling. Each channel is weighted by the share of the formula units that are in its reactant. Its own record has doubts.", "ωB97M-V": -14.4, "PBE0-D3(BJ)": -16.1, "r²SCAN-D4": -17.5, "ωB97M(2)": -16.5, "CCSD(T)": -15.8}, {"member": "MoO2Cl2", "note": "In ωB97M-V at 300 °C the fastest is MoO2Cl2 → MoO2Cl + Cl, which has only a ceiling. Each channel is weighted by the share of the formula units that are in its reactant. Its own record has doubts.", "ωB97M-V": -20.4, "PBE0-D3(BJ)": -21.3, "r²SCAN-D4": -22.7, "ωB97M(2)": -21.4, "CCSD(T)": -20.5}, {"member": "MoO2F2", "note": "In ωB97M-V at 300 °C the fastest is MoO2F2 → MoO2F + F, which has only a ceiling. Each channel is weighted by the share of the formula units that are in its reactant.", "ωB97M-V": -32.4, "PBE0-D3(BJ)": -32.2, "r²SCAN-D4": -34.3, "ωB97M(2)": -32.7, "CCSD(T)": -32.1}, {"member": "MoO2I2", "note": "In ωB97M-V at 300 °C the fastest is MoO2I2 → MoO2I + I, which has only a ceiling. Each channel is weighted by the share of the formula units that are in its reactant. Its own record has doubts.", "ωB97M-V": -8.4, "PBE0-D3(BJ)": -10.5, "r²SCAN-D4": -11.4, "ωB97M(2)": -11.0, "CCSD(T)": -10.3}], "agreement": {"margin": 0.5, "all methods": {"on_each_member's_sign": {"agree": 5, "disagree": 0}, "on_each_pair's_order": {"agree": 10, "disagree": 0}}, "PBE0-D3(BJ) against ωB97M-V": {"on_each_member's_sign": {"agree": 5, "disagree": 0}, "on_each_pair's_order": {"agree": 10, "disagree": 0}, "mean_difference": -0.66, "mean_absolute_difference_as_percent_of_the_mean_size": 7.7, "mean_absolute_difference_in_changes_between_members_as_percent_of_their_mean_size": 12.4}, "r²SCAN-D4 against ωB97M-V": {"on_each_member's_sign": {"agree": 5, "disagree": 0}, "on_each_pair's_order": {"agree": 10, "disagree": 0}, "mean_difference": -1.78, "mean_absolute_difference_as_percent_of_the_mean_size": 14.7, "mean_absolute_difference_in_changes_between_members_as_percent_of_their_mean_size": 14.7}, "ωB97M(2) against ωB97M-V": {"on_each_member's_sign": {"agree": 5, "disagree": 0}, "on_each_pair's_order": {"agree": 10, "disagree": 0}, "mean_difference": -1.28, "mean_absolute_difference_as_percent_of_the_mean_size": 8.0, "mean_absolute_difference_in_changes_between_members_as_percent_of_their_mean_size": 9.2}, "CCSD(T) against ωB97M-V": {"on_each_member's_sign": {"agree": 5, "disagree": 0}, "on_each_pair's_order": {"agree": 10, "disagree": 0}, "mean_difference": -0.68, "mean_absolute_difference_as_percent_of_the_mean_size": 5.0, "mean_absolute_difference_in_changes_between_members_as_percent_of_their_mean_size": 8.3}}}]}